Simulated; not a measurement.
{"material": "Pb(001) on V-ended V₂AlC(0001) (211 MAX structure)", "family": "metal films on conducting carbides and nitrides", "design": {"metal": "Pb(001)", "substrate": "V2AlC(0001):V"}, "interface": "Pb(001) on V-ended V₂AlC(0001) (211 MAX structure)", "metal_structure": "fcc", "model": "A clean film on a clean face, at 0 K. It is strained to a common cell with at least six of its atoms to a layer, and never to a smaller one or a multiple of that, even where the two lattices match, so it usually meets the face at many different sites. The work of adhesion is the work to part them, or twice the metal's surface energy if that is less. The contact angle follows from it by the Young–Dupré equation.", "method": "r²SCAN+rVV10 with PAW at 450 eV, in the DFT code. The learned potential PET-MAD searched for the face's reconstruction and the film's placing, and DFT relaxed the lowest that it found, with the ceramic's lower half held and the film's outer layers rigid. There is no dipole correction. Each material's crystal and surface energy, and an insulator's band edges, were calculated once beforehand, and aren't among this design's timed runs.", "check_against_measurements": {"summary": "The work of adhesion was compared with published wetting, mostly read at second hand (Samsonov 1980, Xiao 1996, Nicholas 1998, Frage 2002, and others). Nearly all is of liquid drops, whose works were divided by 0.78, the median ratio of the liquids' measured tensions to the calculated surface energies. Only six pairs on these crystals were scored, too few for a verdict. Changes between Ag, Cu, Co and Ni on TiN were 0.89 J/m² off, against 1.68 for predicting none. The one change of substrate was 2.7 J/m² off, against a single doubtful angle for Co on ZrN, so the least change is supported only for a change of metal. On TiN and TiC, Ag, Cu, Co and Sn came out 0.5 to 1.2 J/m² too high. Pairs that reacted in the laboratory or were disputed were left out, though some are allowed here, such as Co on TiC. The angle was not scored, and the height is unchecked. Those six are all on the rock salt structure. Two that were found later, Cu on Mo₂C and Ag on Ti₂SnC, were missed by 0.1 and 0.2 J/m². The second was calculated to wet fully, so its value is just twice silver's surface energy. The other structures are unchecked, as are films of Sb, Bi and compounds.", "properties": {"work of adhesion": {"bar": "missed, with an error in a change of 1.30 J/m² where at most 0.45 was allowed, on 4 independent changes where 8 were needed", "least_change_taken_as_resolved": "1.5 J/m²"}}}, "warnings": ["This face's ending names its highest atoms, or an ionic crystal's highest cation, which needn't make up its whole outer plane."], "work_of_adhesion_J_per_m2": 0.93, "work_to_part_J_per_m2": 2.59, "work_to_part_before_sides_relax_J_per_m2": 2.89, "work_to_part_by_PET_MAD_J_per_m2": 2.38, "given_back_as_sides_relax_J_per_m2": {"film": 0.27, "ceramic": 0.03}, "contact_angle_degrees": 0, "metal_surface_energy_J_per_m2": 0.47, "ceramic_surface_energy_mean_of_both_faces_J_per_m2": 2.72, "first_layer_above_highest_ceramic_atom_angstrom": 2.35, "first_layer_to_nearest_ceramic_atom": {"Pb–Al": {"least_angstrom": 6.88, "mean_angstrom": 6.89, "film_atoms": 7, "film_atoms_near_the_least": 7, "near_means_within_angstrom": 0.35}, "Pb–V": {"least_angstrom": 2.77, "mean_angstrom": 2.78, "film_atoms": 7, "film_atoms_near_the_least": 7, "near_means_within_angstrom": 0.35}, "Pb–C": {"least_angstrom": 3.49, "mean_angstrom": 3.59, "film_atoms": 7, "film_atoms_near_the_least": 7, "near_means_within_angstrom": 0.35}}, "in_the_top_angstrom_of_a_cell_of_the_bare_face": "1 V", "area_angstrom2": 86.2, "film_principal_strains": [0.0445, -0.0392], "angle_as_laid_between_film_shortest_in_plane_bond_and_face_shortest_repeat_degrees": 12.2, "k_mesh": [4, 2, 1], "crystals": ["V₂AlC is indexed in P63/mmc, with a = 2.880 Å, c = 13.098 Å, as DFT relaxed it. It started from the Materials Project's entry mp-1025497, which PET-MAD relaxed first."], "structure_relaxed_by_PET_MAD": {"cell_angstrom": [[-1.44, 7.482, 0.0], [-11.52, 0.0, 0.0], [0.0, 0.0, 32.282]], "elements": ["Al", "Al", "Al", "Al", "Al", "Al", "Al", "Al", "Al", "Al", "Al", "Al", "V", "V", "V", "V", "V", "V", "V", "V", "V", "V", "V", "V", "C", "C", "C", "C", "C", "C", "C", "C", "C", "C", "C", "C", "V", "V", "V", "V", "V", "V", "V", "V", "V", "V", "V", "V", "Al", "Al", "Al", "Al", "Al", "Al", "Al", "Al", "Al", "Al", "Al", "Al", "V", "V", "V", "V", "V", "V", "V", "V", "V", "V", "V", "V", "C", "C", "C", "C", "C", "C", "C", "C", "C", "C", "C", "C", "V", "V", "V", "V", "V", "V", "V", "V", "V", "V", "V", "V", "Pb", "Pb", "Pb", "Pb", "Pb", "Pb", "Pb", "Pb", "Pb", "Pb", "Pb", "Pb", "Pb", "Pb", "Pb", "Pb", "Pb", "Pb", "Pb", "Pb", "Pb", "Pb", "Pb", "Pb", "Pb", "Pb", "Pb", "Pb"], "positions_angstrom": [[-8.639, 1.662, 5.5], [-10.079, 4.156, 5.5], [-11.519, 6.65, 5.5], [-5.759, 1.662, 5.5], [-7.199, 4.156, 5.5], [-8.639, 6.65, 5.5], [-2.879, 1.662, 5.5], [-4.319, 4.156, 5.5], [-5.759, 6.65, 5.5], [-11.519, 1.662, 5.5], [-1.439, 4.156, 5.5], [-2.879, 6.65, 5.5], [-7.2, 0.832, 7.651], [-8.64, 3.326, 7.651], [-10.08, 5.82, 7.651], [-4.32, 0.832, 7.651], [-5.76, 3.326, 7.651], [-7.2, 5.82, 7.651], [-1.44, 0.832, 7.651], [-2.88, 3.326, 7.651], [-4.32, 5.82, 7.651], [-10.08, 0.832, 7.651], [-11.52, 3.326, 7.651], [-1.44, 5.82, 7.651], [-10.08, 7.482, 8.779], [-10.08, 2.494, 8.779], [-11.52, 4.988, 8.779], [-7.2, 7.482, 8.779], [-7.2, 2.494, 8.779], [-8.64, 4.988, 8.779], [-4.32, 7.482, 8.779], [-4.32, 2.494, 8.779], [-5.76, 4.988, 8.779], [-1.44, 7.482, 8.779], [-1.44, 2.494, 8.779], [-2.88, 4.988, 8.779], [-8.64, 1.663, 9.905], [-10.08, 4.157, 9.905], [-11.52, 6.651, 9.905], [-5.76, 1.663, 9.905], [-7.2, 4.157, 9.905], [-8.64, 6.651, 9.905], [-2.88, 1.663, 9.905], [-4.32, 4.157, 9.905], [-5.76, 6.651, 9.905], [-11.52, 1.663, 9.905], [-1.44, 4.157, 9.905], [-2.88, 6.651, 9.905], [-7.204, 0.831, 12.076], [-8.642, 3.32, 12.076], [-10.083, 5.816, 12.076], [-4.323, 0.826, 12.076], [-5.761, 3.324, 12.073], [-7.202, 5.815, 12.076], [-1.441, 0.826, 12.076], [-2.884, 3.323, 12.075], [-4.322, 5.815, 12.075], [-10.08, 0.829, 12.074], [-11.521, 3.321, 12.076], [-1.441, 5.82, 12.073], [-8.65, 1.652, 14.263], [-10.078, 4.139, 14.254], [-11.523, 6.658, 14.255], [-5.761, 1.669, 14.252], [-7.194, 4.14, 14.256], [-8.648, 6.648, 14.247], [-2.884, 1.65, 14.247], [-4.328, 4.151, 14.259], [-5.755, 6.632, 14.258], [-11.508, 1.647, 14.258], [-1.446, 4.16, 14.247], [-2.882, 6.637, 14.254], [-10.091, 7.472, 15.406], [-10.088, 2.478, 15.411], [-11.517, 5.003, 15.364], [-7.187, 7.492, 15.354], [-7.205, 2.48, 15.397], [-8.631, 4.975, 15.363], [-4.321, 7.462, 15.381], [-4.324, 2.493, 15.387], [-5.77, 4.973, 15.408], [-1.447, 7.474, 15.398], [-1.425, 2.49, 15.349], [-2.888, 4.971, 15.399], [-7.19, 0.811, 16.477], [-8.632, 3.314, 16.496], [-10.063, 5.79, 16.492], [-4.308, 0.831, 16.502], [-5.771, 3.32, 16.52], [-7.219, 5.84, 16.481], [-1.453, 0.836, 16.478], [-2.861, 3.285, 16.482], [-4.31, 5.794, 16.507], [-10.087, 0.815, 16.533], [-11.533, 3.353, 16.487], [-1.446, 5.82, 16.492], [-11.502, 5.748, 18.899], [-14.809, 6.82, 18.926], [-18.586, 7.776, 18.919], [-21.698, 9.003, 18.925], [-13.822, 9.837, 18.927], [-15.76, 3.561, 18.906], [-19.259, 4.573, 18.92], [-9.729, 5.046, 21.52], [-13.172, 6.081, 21.644], [-16.718, 7.165, 21.599], [-20.156, 8.216, 21.687], [-12.061, 9.28, 21.647], [-15.58, 10.337, 21.638], [-19.005, 11.4, 21.587], [-10.915, 7.06, 24.305], [-14.412, 8.129, 24.305], [-17.909, 9.198, 24.305], [-21.406, 10.266, 24.305], [-13.383, 11.335, 24.305], [-15.44, 4.922, 24.305], [-18.938, 5.991, 24.305], [-9.68, 4.922, 26.782], [-13.178, 5.991, 26.782], [-16.675, 7.06, 26.782], [-20.172, 8.129, 26.782], [-12.149, 9.198, 26.782], [-15.646, 10.266, 26.782], [-19.143, 11.335, 26.782]]}, "structure_relaxed_by_DFT": {"cell_angstrom": [[-1.44, 7.482, 0.0], [-11.52, 0.0, 0.0], [0.0, 0.0, 32.282]], "elements": ["Al", "Al", "Al", "Al", "Al", "Al", "Al", "Al", "Al", "Al", "Al", "Al", "V", "V", "V", "V", "V", "V", "V", "V", "V", "V", "V", "V", "C", "C", "C", "C", "C", "C", "C", "C", "C", "C", "C", "C", "V", "V", "V", "V", "V", "V", "V", "V", "V", "V", "V", "V", "Al", "Al", "Al", "Al", "Al", "Al", "Al", "Al", "Al", "Al", "Al", "Al", "V", "V", "V", "V", "V", "V", "V", "V", "V", "V", "V", "V", "C", "C", "C", "C", "C", "C", "C", "C", "C", "C", "C", "C", "V", "V", "V", "V", "V", "V", "V", "V", "V", "V", "V", "V", "Pb", "Pb", "Pb", "Pb", "Pb", "Pb", "Pb", "Pb", "Pb", "Pb", "Pb", "Pb", "Pb", "Pb", "Pb", "Pb", "Pb", "Pb", "Pb", "Pb", "Pb", "Pb", "Pb", "Pb", "Pb", "Pb", "Pb", "Pb"], "positions_angstrom": [[-8.639, 1.662, 5.5], [-10.079, 4.156, 5.5], [-11.519, 6.65, 5.5], [-5.759, 1.662, 5.5], [-7.199, 4.156, 5.5], [-8.639, 6.65, 5.5], [-2.879, 1.662, 5.5], [-4.319, 4.156, 5.5], [-5.759, 6.65, 5.5], [-11.519, 1.662, 5.5], [-1.439, 4.156, 5.5], [-2.879, 6.65, 5.5], [-7.2, 0.832, 7.651], [-8.64, 3.326, 7.651], [-10.08, 5.82, 7.651], [-4.32, 0.832, 7.651], [-5.76, 3.326, 7.651], [-7.2, 5.82, 7.651], [-1.44, 0.832, 7.651], [-2.88, 3.326, 7.651], [-4.32, 5.82, 7.651], [-10.08, 0.832, 7.651], [-11.52, 3.326, 7.651], [-1.44, 5.82, 7.651], [-10.08, 7.482, 8.779], [-10.08, 2.494, 8.779], [-11.52, 4.988, 8.779], [-7.2, 7.482, 8.779], [-7.2, 2.494, 8.779], [-8.64, 4.988, 8.779], [-4.32, 7.482, 8.779], [-4.32, 2.494, 8.779], [-5.76, 4.988, 8.779], [-1.44, 7.482, 8.779], [-1.44, 2.494, 8.779], [-2.88, 4.988, 8.779], [-8.64, 1.663, 9.905], [-10.08, 4.157, 9.905], [-11.52, 6.651, 9.905], [-5.76, 1.663, 9.905], [-7.2, 4.157, 9.905], [-8.64, 6.651, 9.905], [-2.88, 1.663, 9.905], [-4.32, 4.157, 9.905], [-5.76, 6.651, 9.905], [-11.52, 1.663, 9.905], [-1.44, 4.157, 9.905], [-2.88, 6.651, 9.905], [-7.202, 0.833, 12.05], [-8.641, 3.324, 12.05], [-10.08, 5.816, 12.05], [-4.32, 0.828, 12.048], [-5.758, 3.328, 12.046], [-7.2, 5.82, 12.049], [-1.44, 0.831, 12.049], [-2.881, 3.324, 12.05], [-4.32, 5.818, 12.048], [-10.078, 0.832, 12.046], [-11.52, 3.324, 12.049], [-1.44, 5.822, 12.048], [-8.65, 1.66, 14.212], [-10.077, 4.148, 14.209], [-11.52, 6.657, 14.202], [-5.76, 1.67, 14.198], [-7.201, 4.152, 14.205], [-8.642, 6.651, 14.201], [-2.882, 1.657, 14.202], [-4.326, 4.158, 14.208], [-5.754, 6.643, 14.208], [-11.512, 1.657, 14.207], [-1.439, 4.162, 14.199], [-2.886, 6.646, 14.207], [-10.087, 7.484, 15.357], [-10.088, 2.482, 15.369], [-11.511, 5.005, 15.327], [-7.182, 7.495, 15.313], [-7.213, 2.485, 15.345], [-8.627, 4.982, 15.33], [-4.32, 7.47, 15.351], [-4.322, 2.505, 15.339], [-5.773, 4.978, 15.359], [-1.454, 7.473, 15.345], [-1.421, 2.497, 15.31], [-2.89, 4.98, 15.354], [-7.177, 0.814, 16.411], [-8.64, 3.323, 16.43], [-10.056, 5.81, 16.424], [-4.311, 0.849, 16.429], [-5.774, 3.316, 16.427], [-7.21, 5.845, 16.423], [-1.447, 0.845, 16.416], [-2.85, 3.297, 16.417], [-4.327, 5.802, 16.436], [-10.097, 0.812, 16.438], [-11.529, 3.354, 16.431], [-1.439, 5.813, 16.416], [-11.476, 5.579, 18.795], [-14.696, 6.746, 18.786], [-18.558, 7.671, 18.798], [-21.674, 8.934, 18.769], [-14.005, 9.853, 18.8], [-15.832, 3.541, 18.78], [-19.34, 4.563, 18.812], [-9.764, 5.024, 21.479], [-13.133, 6.07, 21.551], [-16.706, 7.162, 21.439], [-20.171, 8.194, 21.588], [-12.023, 9.244, 21.421], [-15.669, 10.346, 21.552], [-19.001, 11.379, 21.478], [-10.914, 7.092, 24.082], [-14.411, 8.16, 24.082], [-17.908, 9.229, 24.082], [-21.405, 10.298, 24.082], [-13.382, 11.367, 24.082], [-15.439, 4.954, 24.082], [-18.936, 6.023, 24.082], [-9.679, 4.954, 26.558], [-13.176, 6.023, 26.558], [-16.674, 7.092, 26.558], [-20.171, 8.16, 26.558], [-12.148, 9.229, 26.558], [-15.645, 10.298, 26.558], [-19.142, 11.367, 26.558]]}, "work_of_adhesion_is_capped": "The calculated work to part is larger than the metal's own work of cohesion, so the work of adhesion is the latter. The work to part is the interface's, and a margin of under about 0.1 J/m² doesn't settle which would break first.", "run_times": ["search of a film's placings with PET-MAD (124 atoms): 60 s on 16 vCPUs (Intel Xeon).", "r²SCAN+rVV10 relaxation of a slab, 5 runs (28 to 124 atoms): 22 to 462 s each on 16 vCPUs (AMD EPYC, Intel Xeon)."]}